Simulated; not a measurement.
{"formula": "InGeTe3", "space_group": "P-31m", "property": "point defect", "of": {"defect": "Sb on Te's site"}, "method": {"name": "r²SCAN+rVV10 supercell at one k-point, searched from several starting structures in PBEsol, corrected for its size, and set against HSE06's band edges", "program": "VASP 6.6.1, with our DFT code for the band edges and the permittivity, and pydefect 0.10.1 for the correction", "known_error": "Twenty-four acceptors' levels were 0.26 eV from measured ones on average, and mostly too deep; formation energies were 0.5 eV off for Schottky and Frenkel pairs, nearly all in halides, and a like calculation of neutral oxygen vacancies was 0.8 eV off."}, "notes": ["Charges from +3 to −1 were calculated, in a supercell of 50 atoms whose images lie 10.2 Å apart. There, at one mean-value k-point, away from Γ, VASP relaxed 17 defect structures with PBEsol, and then, with r²SCAN+rVV10, the best at each charge that the defect held. A relaxation stops, often at its first step in the second functional, once it is predicted to gain under 4 meV more in the first or 8 meV in the second, and that gain is counted. One that runs out of steps may have up to 50 meV left. The size correction (after Kumagai and Oba) uses a static permittivity of 10 to 22 by axis.", "The remaining notes are on the crystal's structure and ground state.", "Without spin–orbit coupling, a narrow gap in r²SCAN+rVV10 of a compound of Sb, Te, Hg or Tl can be too wide as well as too narrow.", "With spin–orbit coupling a gap in r²SCAN+rVV10 is usually too narrow, so it needn't be nearer the real one than the gap without."], "caution": "Some of these results are doubtful; see the notes after them.", "values": {"host_band_gap_eV": 1.05, "stable_charges": [3, 1, -1], "further_charges_may_be_stable": true, "transition_levels": [{"charges": "+3/+1", "above_valence_band_eV": 0.17, "below_conduction_band_eV": 0.88}, {"charges": "+1/-1", "above_valence_band_eV": 0.46, "below_conduction_band_eV": 0.6}], "formation_energy_with_fermi_level_at_valence_band_top_eV": {"+3": 0.24, "+2": 0.52, "+1": 0.59, "0": 1.11, "-1": 1.5}, "formation_energy_with_fermi_level_in_mid_gap_eV": 0.97, "growth_for_these_energies": {"favours_the_defect": "most", "chemical_potentials_from_elements_at_0_K_eV": {"Sb": -0.04, "Te": -0.19}, "in_equilibrium_with": ["elemental Ge", "solid In₂Te₃ from our own calculations", "solid Sb₂Te₃ from the Materials Project"]}, "capture_of_a_carrier": {"charge_before": 0, "captures": "electron", "zero_phonon_line_eV": 0.67, "relaxation_energy_eV": 0.13, "mean_phonon_energy_meV": 16, "huang_rhys_factor": 7.9, "classical_barrier_to_nonradiative_capture_eV": 0.58, "emission_peak_if_radiative_eV": 0.54, "emission_width_at_300_K_eV": 0.19}}, "structure": {"cell": {"a": 7.145, "c": 7.215}, "sites": [["In", "2c", "1/3", "2/3", 0], ["Ge", "2e", 0, 0, 0.1667], ["Te", "6k", 0.3468, 0, 0.2639]], "relaxed_in": "r²SCAN+rVV10", "starting_structure": "a calculated one, made by putting other elements into a structure from the Materials Project or the Crystallography Open Database and relaxing it with the learned potential PET-OMat"}, "ground_state": {"method": "r²SCAN+rVV10", "program": "our DFT code", "energy_above_hull_meV_per_atom": 0, "magnetic_order": "none"}, "notes_on_the_results": {"notes": ["Aligned by the mean electrostatic potential, HSE06's valence-band top lies 0.18 eV below r²SCAN+rVV10's, and its conduction-band bottom 0.14 eV above r²SCAN+rVV10's, whose gap is 0.73 eV with the supercell's settings. These values leave out spin–orbit coupling, which narrows the ground state's gap by 0.24 eV. Unless it is said below, a deep level stays put while those edges move, so its depth changes by that edge's shift.", "The level (+3/+1) takes more than one electron at once (negative U), and there the charge +2 lies 0.10 eV higher. The level (+1/−1) takes more than one electron at once, but there the charge 0 lies 0.07 eV higher, so near that a negative U isn't shown.", "At a charge of −1, it has 1 Ge at 2.59 Å and 2 In at 2.92 Å, where Te had 1 Ge at 2.58 Å and 2 In at 3.01 Å. At a charge of +1, it has 1 Ge at 2.65 Å, 1 Te at 2.90 Å and 1 In at 3.07 Å, where Te had 1 Ge at 2.58 Å and 2 In at 3.01 Å (of which 1 In is now 4.07 Å away), and lies 0.7 Å off the site. At a charge of +3, it has 1 Ge at 2.73 Å and 2 Te at 2.87 Å, where Te had 1 Ge at 2.58 Å and 2 In at 3.01 Å (of which 2 In are now 4.28 Å away), and lies 1.2 Å off the site.", "At a charge of 0 the defect can capture an electron from the conduction-band bottom, which frees 0.67 eV. The atoms then move, by 2.3 amu^½ Å in mass-weighted distance, and give 0.13 eV to phonons, so the emission peaks at 0.54 eV. Of that relaxation, 0.04 eV is the correction for the cell's size, mostly for the ions' polarisation beyond it. The motion and its forces are only those within the cell. By the forces that set off that motion, the phonons' mean energy is 16 meV, and so the Huang–Rhys factor is 7.9. That makes the band 0.11 eV wide at half its height in the cold, and 0.19 eV at 300 K. The two states' parabolas cross 0.58 eV up, which is the classical barrier to capture without light. Any error in HSE06's gap passes into these energies. This capture is at the level (0/−1), 0.38 eV above the valence-band top and 0.67 eV below the conduction-band bottom. That isn't among the levels above, since the state at a charge of 0 misses being stable by 0.07 eV where it comes nearest. In that state, with one unpaired electron and 33% of the atoms' spin on one Sb, it has 1 Ge at 2.61 Å and 2 In at 3.01 Å, where Te had 1 Ge at 2.58 Å and 2 In at 3.01 Å. Stiff modes rule the phonons' mean energy, so the Huang–Rhys factor is a lower bound. In our tests in GaN, this method's emission peaks were 0.15 to 0.9 eV too low.", "That near the valence-band top, and at so high a charge, (+3/+1) may not lie in the gap at all, given the error of the correction for the cell's size.", "The level (+3/+1) lies inside r²SCAN's own valence band, and would leave the gap if it moved with that edge to HSE06's. Only the nearest neighbours are listed, so longer bonds may be left out."]}, "run_times": {"this_property": ["Our DFT code, r²SCAN single point, 2 runs (10 atoms): 10 s (4×4×4 k-mesh) and 15 s (150 k-points) on 4 vCPUs (AMD EPYC).", "Our DFT code, r²SCAN single point with band energies (10 atoms, 81 k-points, bands at 65 k-points): 20 s on 16 vCPUs (Intel Xeon).", "Our DFT code, r²SCAN single point with band energies, 4 runs (10 atoms): from 11 s (4×4×4 k-mesh, bands at 4 k-points) to 24 s (81 k-points, bands at 54 k-points) on 4 vCPUs (AMD EPYC), summing to 68 s.", "Our DFT code, HSE06 single point with band energies (10 atoms, 4×4×4 k-mesh, bands at 5 k-points): 2.1 min on 16 vCPUs (AMD EPYC).", "Our DFT code, r²SCAN DFPT Γ-point phonons, permittivity and Born charges with their ground state (10 atoms, 81 k-points, further k-points of its own for the field's response): 75 s on 16 vCPUs (AMD EPYC).", "pydefect, finite-size charge corrections, 20 runs: 2 to 3 s each on 4 vCPUs, summing to 47 s.", "Its runs, timed or not, include those on the perfect crystal, and any on an element, but not those behind its hull of competing phases."]}}